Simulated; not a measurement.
{"formula": "Y5AgTe4", "space_group": "I4/m", "property": "Bader charges", "method": {"name": "r²SCAN+rVV10, with Bader's analysis of the density", "program": "our DFT code", "known_error": "In our tests on over 100 crystals, our DFT code's and VASP's mean charges of an element differed by 0.01 e in the median, and by about 0.3 e at most, in perchlorates, where our DFT code's match a calculation with all the electrons."}, "notes": ["A Bader charge is not an oxidation state: in a salt it's usually smaller, and in an alloy it also counts how the atoms share the space.", "Our own script averages the atoms' charges, and gives any maximum of the density on a bond between two like atoms of a non-metal or metalloid to those atoms.", "Electrons between the atoms, as in an electride, count as an atom's unless the density has a maximum there.", "The values leave out spin–orbit coupling."], "structure": {"cell": {"a": 9.637, "c": 6.136}, "sites": [["Ag", "2a", 0, 0, 0], ["Y", "2b", 0, 0, 0.5], ["Y", "8h", 0.0985, 0.2833, 0], ["Te", "8h", 0.1945, 0.5923, 0]], "relaxed_in": "r²SCAN+rVV10", "starting_structure": "a calculated one from the Alexandria database"}, "values": {"mean_charges_e": {"Ag": -2.15, "Y": 1.66, "Te": -1.53}, "mean_basin_volumes_Å3": {"Ag": 38.1, "Y": 17.2, "Te": 40.2}}, "ground_state": {"method": "r²SCAN+rVV10", "program": "our DFT code", "energy_above_hull_meV_per_atom": 21, "magnetic_order": "none"}, "run_times": {"this_property": ["Our DFT code, r²SCAN+rVV10 single point with Bader charges (10 atoms, 320 k-points): 17 s on 16 vCPUs (AMD EPYC)."]}}